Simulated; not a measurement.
{"formula": "In6MoO12", "space_group": "R-3", "property": "point defect", "of": {"defect": "interstitial O"}, "method": {"name": "HSE06 supercell at one k-point, with the atoms held where r²SCAN left them after a search in PBEsol, and corrected for its size", "program": "VASP 6.6.1, with our DFT code for the band gap and the permittivities, and pydefect 0.10.1 for the correction"}, "notes": ["Charges from +4 to −2 were calculated, in a supercell of 76 atoms whose images lie 9.5 Å apart. There, at one mean-value k-point, away from Γ, VASP relaxed 22 defect structures with PBEsol, and then, with r²SCAN, the best at each charge that the defect held. A relaxation stops, often at its first step in the second functional, once it is predicted to gain under 4 meV more in the first or 8 meV in the second, and that gain is counted. One that runs out of steps may have up to 50 meV left. The size correction (after Kumagai and Oba) uses a static permittivity of 21 to 99 by axis.", "Each charge's spin was chosen at a k-point that splits degenerate levels, and in PBEsol unless another came close there, so a higher one may be the true one. Only its likeliest places were calculated, so a lower one may have been missed. Only the nearest neighbours are listed, so longer bonds may be left out.", "In such a compound of Mo, HSE06's gap may be too wide as well as too narrow, and the levels' depths err with it.", "The remaining notes are on the crystal's structure and ground state.", "The gap in r²SCAN is typically 20 to 30% too narrow, by our tests."], "caution": "Some of these results are doubtful; see the notes after them.", "values": {"host_band_gap_eV": 3.67, "stable_charges": null, "transition_levels": [{"charges": "+3/+2", "above_valence_band_eV": 0.96, "below_conduction_band_eV": 2.71}, {"charges": "+2/+1", "above_valence_band_eV": 1.3, "below_conduction_band_eV": 2.37}, {"charges": "+1/0", "above_valence_band_eV": 1.66, "below_conduction_band_eV": 2.01}, {"charges": "0/-2", "above_valence_band_eV": 2.35, "below_conduction_band_eV": 1.32}]}, "structure": {"cell": {"a": 9.508, "c": 8.951}, "sites": [["In", "18f", 0.0336, 0.2497, 0.6445], ["Mo", "3a", 0, 0, 0], ["O", "18f", 0.0172, 0.1768, 0.8814], ["O", "18f", 0.0195, 0.2187, 0.3946]], "relaxed_in": "r²SCAN", "starting_structure": "a calculated one from the Alexandria database"}, "ground_state": {"method": "r²SCAN", "program": "our DFT code", "energy_above_hull_meV_per_atom": 32, "magnetic_order": "none"}, "notes_on_the_results": {"notes": ["VASP then ran HSE06 on seven of the defect's structures and on the perfect cell, with the atoms held. Those are the states that were stable in r²SCAN or might become so, and the hybrid hasn't tested any other charge. The valence-band top is the perfect cell's highest level, moved by r²SCAN's step from its k-point to the true top, and the gap of 3.7 eV is HSE06's by our DFT code.", "The study in r²SCAN has these doubts. A separate search, for the crystal's doping limits, found this defect lower, with a formation energy at the valence-band top of 10.18 eV at a charge of −3. So which charges are stable isn't settled, nor is any level or energy that this undercuts. The hybrid ran only on its structures, so a level beside a charge of −3 isn't settled here either.", "As the Fermi level rises through the gap, the defect's charge seems to go from +3 to +2, then +1, then 0, then −2. (+3/+2) lies 0.96 eV above the valence-band top and 2.71 eV below the conduction-band bottom. (+2/+1) lies 1.30 eV above the valence-band top and 2.37 eV below the conduction-band bottom. (+1/0) lies 1.66 eV above the valence-band top and 2.01 eV below the conduction-band bottom. (0/−2) lies 2.35 eV above the valence-band top and 1.32 eV below the conduction-band bottom. It takes more than one electron at once (negative U), and there the charge −1 lies 0.47 eV higher.", "Counting from the valence-band top, the study from r²SCAN's energies, in the same gap, has (+3/+1) at 1.07 eV; (+1/0) at 1.66 eV; (0/−2) at 2.18 eV.", "At a charge of −2, it has 1 Mo at 1.93 Å, 3 In at 2.27 Å and 2 O at 2.35 Å. At a charge of 0, it has 1 O at 1.46 Å. At a charge of +1, with one unpaired electron and 79% of the atoms' spin on two O, it has 1 O at 1.36 Å. At a charge of +2, it has 2 O at 1.43 to 1.46 Å. At a charge of +3, with one unpaired electron and 68% of the atoms' spin on two O, it has 2 O at 1.37 Å, and one O atom has moved 0.8 Å towards it.", "At a charge of +1, HSE06 leaves a force of 2.0 eV/Å, net of any in the perfect cell, on an atom, so that state might gain up to some tenths of an eV by relaxing."], "on_the_method": {"known_error": "This sort of defect wasn't checked systematically, but donors' levels deeper than 0.1 eV were 0.3 eV from measured ones on average, and anion vacancies' 0.5 eV."}}, "run_times": {"this_property": ["Our DFT code, r²SCAN single point (19 atoms, 54 k-points): 9 s on 4 vCPUs (Intel Xeon 6975P-C).", "Our DFT code, HSE06 single point with band energies (19 atoms, 54 k-points, bands at 3 k-points): 57 s on 16 vCPUs (AMD EPYC).", "Our DFT code, r²SCAN single point with band energies (19 atoms, 100 k-points, bands at 4 k-points): 5 s on 16 vCPUs (Intel Xeon).", "Our DFT code, r²SCAN DFPT Γ-point phonons, permittivity and Born charges with their ground state (19 atoms, 81 k-points, further k-points of its own for the field's response): 62 s on 16 vCPUs (AMD EPYC).", "Our DFT code, r²SCAN DFPT Γ-point phonons with their ground state (19 atoms, 275 k-points): 84 s on 16 vCPUs (AMD EPYC).", "pydefect, finite-size charge corrections, 36 runs: 2 to 11 s each on 4 vCPUs, summing to 1.9 min.", "Its runs, timed or not, include those on the perfect crystal, and the semilocal search for the defect's structures."]}}